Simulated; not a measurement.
{"formula": "BaAl4O7", "space_group": "Pnma", "property": "second-order optical susceptibility", "method": {"name": "the symmetry of the structure as r²SCAN relaxed it, within 0.03 Å", "program": "dft", "known_error": "It is exact for that structure, but the relaxation can lose a weak distortion, and can't find one that the starting structure's symmetry forbids."}, "notes": ["The remaining notes are on the crystal's structure and ground state.", "The gap in r²SCAN is typically 20 to 30% too narrow, by our tests."], "caution": "The crystal's structure or ground state is in some doubt; see the notes after the results.", "structure": {"cell": {"a": 10.263, "b": 12.891, "c": 4.898}, "sites": [["Ba", "4c", 0.1663, 0.25, 0.2266], ["Al", "8d", 0.0922, 0.6319, 0.2937], ["Al", "8d", 0.1569, 0.0016, 0.7997], ["O", "4c", 0.3384, 0.25, 0.7082], ["O", "8d", 0.0693, 0.1162, 0.8025], ["O", "8d", 0.1097, 0.6134, 0.6454], ["O", "8d", 0.1899, 0.5312, 0.1453]], "relaxed_in": "r²SCAN", "starting_structure": "a calculated one from the Materials Project"}, "values": {"powder_d_pm_per_V": 0.0, "largest_d_with_pump_and_harmonic_polarised_alike_pm_per_V": 0.0}, "ground_state": {"method": "r²SCAN", "program": "dft", "energy_above_hull_meV_per_atom": 40, "magnetic_order": "none"}, "notes_on_the_results": {"notes": ["It is zero, since the crystal has an inversion centre.", "The remaining notes are on the crystal's structure and ground state.", "The crystal's relaxation began in space group Pmc2_1 with 48 atoms in the primitive cell, and ended within 0.03 Å of the higher symmetry of space group Pnma.", "Another structure of this formula, one built by analogy with a form of SrAl₄O₇, in space group C2/c, lies 23 meV per atom below the crystal."]}}